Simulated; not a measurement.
{"material": "amorphous SiO₂/largely crystalline HfO₂ with an oxide layer of 75% Y and 25% Li", "family": "dipole layers between amorphous silica and largely crystalline hafnia", "design": {"dopant": "Li", "codopant": "Y", "share": 75}, "added_cations_1e14_per_cm2": {"Li": 1.81, "Y": 5.44}, "method": "Learned potentials made this structure. NEP89 quenched the two films, and PET-MAD relaxed them, and then, with every mass set to 25 u, melted the middle of the stack at 5000 K, held it at 3200 K for 4.5 ps, cooled it to 1400 K in 9 ps and then to 100 K, and relaxed it. r²SCAN at 500 eV (PAW, Γ point, dipole correction) then relaxed it for up to 12 steps, towards 0.12 eV/Å. Atoms tagged 0 stayed where the potentials put them, and those tagged 2 moved as one body. The undoped stacks' and crystalline oxides' values were calculated beforehand in the DFT code, with the same PAW files. A threshold shift is the vacuum step of a blank, which is the same stack with a layer of HfO₂, less this stack's.", "check_against_measurements": "This method missed its check: for six elements, differences between mean shifts were 0.32 V off, where 0.25 was allowed and predicting no change gives 0.44. That supports a large change's direction, and not its size. The other quantities are unchecked. No measured shift was compared for Li. Measured with Y alone, in other stacks: −0.14 V for 0.1 nm of its oxide, and −0.22 V for 0.7 nm (Zheng et al., IEEE Transactions on Electron Devices, 2022).", "limits": "There is no silicon channel, gate metal or fixed charge, and the layer was put at the interface by hand. The potentials have no explicit long-range electrostatics. PET-MAD's energies favour large dipoles more than r²SCAN's do, so it probably exaggerates differences between layers. The slab's free faces can set its gap. The melt's height is fixed by an assumed volume for each oxide, which the added thickness mostly repeats.", "note": "This is one small glass. Its step scatters from glass to glass by 0.6 to 1.2 V, depending on the layer, so only the mean of many is a prediction. A state's shares are as the DFT code divides it among the atoms, and another division would give other shares.", "zero_of_the_shifts": "The blank only adds HfO₂ to HfO₂, which should shift nothing, yet its vacuum step lies 0.26 ± 0.05 V from that of the stack with no layer, for an unknown cause. So the zero of these shifts is unsure by about that much, and those from the blank were mostly more negative than the measured ones.", "threshold_shift_of_all_cells_V": {"mean": -0.529, "standard_error": 0.073, "cells": 128, "mean_from_the_stack_with_no_layer": -0.265}, "r2SCAN": {"vacuum_step_hafnia_less_silica_eV": -1.266, "slab_gap_eV": 4.328, "highest_filled_state_shares": {"O": 0.93, "Si": 0.05, "Hf": 0.0, "Y": 0.0, "Li": 0.02}, "lowest_empty_state_shares": {"O": 0.39, "Si": 0.0, "Hf": 0.6, "Y": 0.01, "Li": 0.0}, "threshold_shift_V": -0.029, "largest_force_left_eV_per_angstrom": 0.771, "dopants": {"Li": {"effective_coordination_number": 3.11, "oxygen_bond_angstrom": 1.997, "share_of_its_oxygens_on_Si": 0.86, "share_of_its_oxygens_on_Hf": 0.29}, "Y": {"effective_coordination_number": 5.56, "oxygen_bond_angstrom": 2.269, "share_of_its_oxygens_on_Si": 0.44, "share_of_its_oxygens_on_Hf": 0.7}}, "Si_O_Si_bridges": 41, "oxygens_on_one_Si": 14, "O_O_bonds": 0}, "structure_from_the_learned_potentials": {"cell_angstrom": [10.5, 10.5, 28.0], "elements": "O O Si O O O O Si O O O Si O O O Si O Si Si O O O O O O O Si O Si Si O O O Si O O Si O Si O Si O O O O Si O O Si O Si O O O O Si O O Si O O Si Si O O Si Si O Si Si O O O O Hf O O O O O O O O O Hf Hf O Hf Hf O O Hf O Hf O O O Hf O Hf Hf O O O O O O Hf Hf O O O Hf Hf O O Hf O Hf O O Hf O O O Hf O O O O Hf Hf O Hf O O O Hf O O O O Hf Hf Y Y O Y Y O O Li O O O O Y Y Li O O O", "tags": "100010011000011001001011001001101010111110011001111100111000010011110011221211122212221211122112112121212221221112121211222212211112221121112121111111111111111111", "positions_angstrom": [[6.41, 9.3, 9.681], [10.329, 9.98, 5.245], [3.38, 1.358, 5.948], [6.757, 5.049, 8.142], [0.669, 9.376, 9.847], [6.169, 8.656, 5.444], [4.841, 9.188, 7.627], [2.981, 7.643, 13.025], [2.746, 7.148, 18.251], [3.032, 5.545, 5.019], [8.821, 7.913, 5.32], [7.364, 7.682, 5.988], [7.902, 3.769, 6.173], [7.792, 7.164, 10.059], [2.834, 2.265, 10.037], [0.332, 0.782, 6.063], [10.494, 8.426, 7.353], [4.014, 2.126, 8.998], [10.331, 9.633, 8.442], [9.469, 2.91, 8.169], [8.816, 4.655, 10.043], [4.723, 3.605, 8.769], [4.788, 6.328, 9.324], [4.897, 0.774, 9.494], [10.488, 4.592, 6.464], [1.016, 7.548, 5.054], [8.641, 3.079, 9.578], [3.54, 8.05, 5.682], [9.413, 3.357, 6.608], [3.834, 7.191, 10.324], [0.931, 4.757, 11.682], [0.295, 0.471, 7.666], [7.225, 2.439, 9.606], [10.304, 8.426, 5.723], [10.486, 6.93, 10.469], [1.853, 0.997, 5.627], [0.337, 8.382, 11.169], [4.183, 7.33, 11.915], [1.023, 5.7, 10.36], [8.341, 3.39, 13.004], [9.056, 2.012, 12.413], [9.912, 2.078, 5.741], [6.963, 6.157, 5.684], [6.342, 4.953, 10.696], [0.91, 4.773, 9.001], [3.625, 4.202, 5.786], [1.872, 6.428, 7.185], [1.641, 8.091, 12.16], [7.647, 8.416, 9.07], [3.798, 8.76, 9.864], [5.586, 4.892, 9.255], [0.007, 1.748, 13.048], [3.558, 1.579, 7.555], [3.666, 2.724, 5.096], [2.462, 6.398, 10.196], [4.912, 9.676, 9.147], [9.98, 10.083, 14.804], [4.324, 0.111, 5.481], [2.386, 6.914, 5.701], [5.187, 4.408, 6.153], [7.48, 7.823, 7.587], [7.805, 5.701, 10.749], [4.714, 9.126, 6.025], [2.556, 3.998, 7.009], [9.591, 8.89, 12.006], [8.153, 4.92, 13.571], [3.254, 2.52, 14.323], [9.537, 2.309, 10.809], [6.7, 4.818, 6.53], [1.29, 4.928, 7.421], [8.126, 5.945, 12.314], [8.786, 9.574, 8.961], [6.498, 5.78, 22.916], [1.248, 8.534, 21.156], [0.632, 0.87, 15.543], [1.24, 5.806, 20.964], [2.96, 6.168, 13.828], [3.157, 3.808, 15.403], [6.492, 2.056, 15.991], [4.752, 8.536, 21.144], [4.75, 0.561, 20.959], [6.498, 0.53, 22.912], [4.818, 9.806, 17.018], [2.996, 5.781, 22.91], [10.001, 9.654, 21.453], [8.246, 1.817, 22.549], [1.274, 4.725, 17.283], [8.247, 7.066, 22.546], [1.164, 0.322, 18.694], [1.561, 2.305, 18.347], [10.048, 4.56, 19.328], [4.748, 1.818, 22.542], [4.747, 3.284, 21.153], [4.841, 0.288, 18.85], [2.37, 3.104, 13.146], [9.998, 8.218, 22.981], [8.352, 2.568, 18.132], [8.215, 0.535, 18.722], [6.496, 8.221, 22.968], [2.994, 3.519, 17.56], [4.748, 7.071, 22.537], [6.287, 9.813, 14.812], [6.496, 2.971, 22.977], [3.025, 4.643, 19.245], [1.244, 3.282, 21.153], [9.995, 5.777, 22.916], [8.254, 8.531, 21.156], [9.577, 6.622, 16.087], [9.993, 4.4, 21.446], [9.994, 2.969, 22.974], [10.016, 6.958, 18.15], [9.946, 10.0, 19.358], [8.312, 5.805, 18.833], [2.994, 4.402, 21.446], [7.883, 0.935, 12.614], [3.001, 8.22, 22.967], [1.242, 6.008, 18.83], [10.001, 0.528, 22.925], [5.13, 0.736, 15.522], [6.462, 9.708, 19.37], [2.995, 2.97, 22.973], [3.001, 9.653, 21.442], [8.253, 0.555, 20.968], [4.749, 5.806, 20.96], [10.134, 1.111, 17.364], [1.246, 1.817, 22.545], [3.002, 0.529, 22.91], [6.346, 1.659, 19.082], [4.887, 4.532, 17.196], [6.62, 4.645, 19.216], [6.387, 3.064, 17.73], [6.498, 4.402, 21.447], [8.244, 3.277, 21.153], [1.245, 7.068, 22.545], [4.338, 1.934, 17.569], [7.745, 9.987, 17.175], [8.245, 5.805, 20.964], [10.182, 3.239, 17.512], [2.988, 10.054, 19.315], [4.874, 7.182, 16.328], [1.243, 0.559, 20.964], [1.605, 10.029, 16.882], [6.504, 9.653, 21.442], [6.588, 8.545, 16.534], [4.844, 6.247, 18.614], [1.261, 2.606, 11.338], [9.492, 5.345, 14.418], [8.381, 9.485, 13.658], [2.709, 8.24, 16.222], [0.316, 2.934, 15.613], [0.933, 6.89, 15.562], [6.677, 2.461, 13.653], [3.274, 8.716, 14.173], [6.754, 4.926, 14.36], [8.767, 4.92, 17.032], [8.112, 7.777, 15.378], [1.207, 4.828, 14.188], [4.812, 5.435, 15.067], [6.823, 0.842, 10.276], [4.783, 2.135, 13.97], [6.978, 7.12, 18.079], [2.758, 1.19, 15.119]]}, "structure_after_r2SCAN": {"cell_angstrom": [10.5, 10.5, 28.0], "elements": "O O Si O O O O Si O O O Si O O O Si O Si Si O O O O O O O Si O Si Si O O O Si O O Si O Si O Si O O O O Si O O Si O Si O O O O Si O O Si O O Si Si O O Si Si O Si Si O O O O Hf O O O O O O O O O Hf Hf O Hf Hf O O Hf O Hf O O O Hf O Hf Hf O O O O O O Hf Hf O O O Hf Hf O O Hf O Hf O O Hf O O O Hf O O O O Hf Hf O Hf O O O Hf O O O O Hf Hf Y Y O Y Y O O Li O O O O Y Y Li O O O", "tags": "100010011000011001001011001001101010111110011001111100111000010011110011221211122212221211122112112121212221221112121211222212211112221121112121111111111111111111", "positions_angstrom": [[6.395, 9.246, 9.693], [10.329, 9.98, 5.245], [3.38, 1.358, 5.948], [6.757, 5.049, 8.142], [0.752, 9.478, 9.788], [6.169, 8.656, 5.444], [4.841, 9.188, 7.627], [3.186, 7.87, 12.888], [2.801, 7.166, 17.893], [3.032, 5.545, 5.019], [8.821, 7.913, 5.32], [7.364, 7.682, 5.988], [7.902, 3.769, 6.173], [7.838, 7.152, 10.056], [2.851, 2.232, 10.007], [0.332, 0.782, 6.063], [10.494, 8.426, 7.353], [4.044, 2.112, 8.989], [10.331, 9.633, 8.442], [9.469, 2.91, 8.169], [8.786, 4.638, 10.011], [4.723, 3.605, 8.769], [4.818, 6.362, 9.208], [4.921, 0.768, 9.496], [10.488, 4.592, 6.464], [1.016, 7.548, 5.054], [8.6, 3.064, 9.545], [3.54, 8.05, 5.682], [9.413, 3.357, 6.608], [3.904, 7.198, 10.258], [0.859, 4.835, 11.65], [0.295, 0.471, 7.666], [7.18, 2.438, 9.59], [10.304, 8.426, 5.723], [10.668, 7.033, 10.328], [1.853, 0.997, 5.627], [0.492, 8.461, 11.075], [4.367, 7.391, 11.818], [1.093, 5.735, 10.337], [8.467, 3.286, 12.971], [9.087, 1.914, 12.303], [9.912, 2.078, 5.741], [6.963, 6.157, 5.684], [6.291, 4.978, 10.68], [0.957, 4.757, 9.013], [3.625, 4.202, 5.786], [1.872, 6.428, 7.185], [1.835, 8.268, 12.037], [7.653, 8.407, 9.072], [3.768, 8.761, 9.813], [5.57, 4.9, 9.226], [0.06, 1.576, 12.882], [3.558, 1.579, 7.555], [3.666, 2.724, 5.096], [2.602, 6.281, 10.288], [4.922, 9.676, 9.141], [10.015, 9.952, 14.604], [4.324, 0.111, 5.481], [2.386, 6.914, 5.701], [5.187, 4.408, 6.153], [7.48, 7.823, 7.587], [7.776, 5.682, 10.709], [4.714, 9.126, 6.025], [2.556, 3.998, 7.009], [9.715, 8.853, 11.903], [8.28, 4.823, 13.484], [3.353, 2.551, 13.895], [9.523, 2.277, 10.718], [6.7, 4.818, 6.53], [1.29, 4.928, 7.421], [8.101, 5.874, 12.273], [8.803, 9.553, 8.989], [6.572, 5.742, 22.447], [1.322, 8.496, 20.686], [0.661, 0.862, 15.081], [1.314, 5.768, 20.495], [3.072, 6.476, 13.799], [3.339, 3.813, 14.995], [6.175, 1.749, 15.574], [4.826, 8.498, 20.674], [4.825, 0.522, 20.489], [6.573, 0.492, 22.442], [4.804, 9.846, 16.547], [3.07, 5.743, 22.44], [10.075, 9.616, 20.984], [8.321, 1.778, 22.079], [1.337, 4.8, 16.764], [8.321, 7.027, 22.076], [1.239, 0.361, 18.249], [1.564, 2.358, 17.903], [10.131, 4.501, 18.868], [4.822, 1.78, 22.073], [4.821, 3.246, 20.684], [4.903, 0.293, 18.403], [2.402, 3.226, 12.824], [10.072, 8.18, 22.511], [8.336, 2.579, 17.451], [8.336, 0.564, 18.191], [6.57, 8.183, 22.498], [3.033, 3.527, 17.14], [4.822, 7.032, 22.068], [6.256, 9.513, 14.356], [6.57, 2.933, 22.508], [3.058, 4.658, 18.803], [1.318, 3.243, 20.683], [10.069, 5.738, 22.447], [8.328, 8.492, 20.686], [9.667, 6.735, 15.79], [10.067, 4.362, 20.976], [10.069, 2.931, 22.504], [10.056, 6.972, 17.835], [10.034, 9.992, 18.886], [8.342, 5.73, 18.404], [3.069, 4.364, 20.976], [7.914, 0.828, 12.384], [3.076, 8.182, 22.497], [1.297, 6.004, 18.394], [10.076, 0.49, 22.455], [4.934, 0.356, 14.769], [6.489, 9.61, 18.828], [3.07, 2.932, 22.503], [3.075, 9.615, 20.972], [8.328, 0.517, 20.498], [4.823, 5.767, 20.491], [10.177, 1.131, 16.945], [1.32, 1.779, 22.075], [3.077, 0.491, 22.44], [6.494, 1.583, 18.619], [4.944, 4.547, 16.782], [6.672, 4.564, 18.771], [6.342, 2.968, 17.232], [6.572, 4.364, 20.978], [8.319, 3.239, 20.684], [1.319, 7.029, 22.075], [4.311, 2.055, 17.511], [7.85, 10.047, 16.651], [8.32, 5.767, 20.494], [10.218, 3.266, 17.042], [3.052, 10.033, 18.859], [4.932, 7.207, 16.062], [1.318, 0.52, 20.494], [1.705, 10.096, 16.445], [6.579, 9.615, 20.973], [6.625, 8.557, 16.312], [4.902, 6.208, 18.236], [1.212, 2.678, 11.137], [9.637, 5.375, 14.193], [8.394, 9.381, 13.458], [2.789, 8.258, 15.923], [0.413, 2.963, 15.188], [0.994, 7.076, 15.258], [6.652, 2.636, 13.896], [3.595, 9.06, 13.913], [6.896, 4.744, 14.304], [8.889, 4.972, 16.614], [8.085, 7.72, 15.124], [1.33, 4.917, 14.019], [4.938, 5.514, 14.761], [6.788, 0.958, 10.534], [4.8, 2.034, 13.407], [7.032, 7.079, 17.742], [2.789, 1.229, 14.67]]}, "run_times": ["melt and quench of 2 cells with the learned potential PET-MAD, 64 runs (162 atoms): 1,920 to 5,790 s each on 4 vCPUs (AMD EPYC, Intel Xeon).", "r²SCAN relaxation, 128 runs (162 atoms): 92 to 1,271 s each on 16 vCPUs (AMD EPYC, Intel Xeon).", "HSE06 single point, 4 runs (162 atoms): 438 to 804 s each on 16 vCPUs (AMD EPYC, Intel Xeon)."]}